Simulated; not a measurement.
{"formula": "Y2ScS3", "space_group": "P-3m1", "property": "plasma frequency and Fermi velocity", "method": {"name": "r²SCAN", "program": "The DFT code and BoltzTraP2 26.3.1", "known_error": "In our tests on 28 metals, its plasma frequencies missed the measured ones by 13% in the median and were mostly too high, most of all in the magnets Fe and FeSn, at 1.7 and 2.6 times the measured."}, "notes": ["BoltzTraP2 interpolated the bands from 3923 irreducible k-points. The sums over the Fermi surface are at 300 K, without spin–orbit coupling. The plasma frequency is Drude's, unscreened. All electrons are taken to have one mean free path λ, which isn't calculated. Correlations that make electrons heavier are left out."], "structure": {"cell": {"a": 3.835, "c": 9.396}, "sites": [["Y", "2d", "1/3", "2/3", 0.3262], ["Sc", "1a", 0, 0, 0], ["S", "1b", 0, 0, 0.5], ["S", "2d", "1/3", "2/3", 0.8473]], "relaxed_in": "r²SCAN", "starting_structure": "a calculated one from the Open Quantum Materials Database"}, "values": {"plasma_frequency_eV": 6.11, "rms_fermi_velocity_1e5_m_per_s": 7.73, "resistivity_times_mean_free_path_1e-16_ohm_m2": 10.8, "lowest_plasma_frequency_eV": 6.01, "highest_plasma_frequency_eV": 6.31, "resistivity_times_mean_free_path_along_best_axis_1e-16_ohm_m2": 10.5, "resistivity_times_mean_free_path_along_worst_axis_1e-16_ohm_m2": 11.0}, "ground_state": {"method": "r²SCAN", "program": "dft", "energy_above_hull_meV_per_atom": 17, "magnetic_order": "none"}, "notes_on_the_results": {"notes": ["The plasma frequency is 6.01 eV in the ab plane and 6.31 along c, with a root mean square of 6.11. On their own k-mesh, these sums have 0.48 states per eV and atom at the Fermi level.", "The resistivity times λ is 11.0 × 10⁻¹⁶ Ω m² in the ab plane and 10.5 along c, with a harmonic mean of 10.8."]}, "run_times": {"this_property": ["r²SCAN single point with band energies, 2 runs (6 atoms, 450 k-points): 16 s (bands at 69 k-points) and 23 s (bands at 204 k-points) on 4 vCPUs (AMD EPYC).", "r²SCAN single point with band energies, 8 runs (6 atoms, 450 k-points): from 6 s (bands at 320 k-points) to 20 s (bands at 1,961 k-points) on 16 vCPUs (AMD EPYC), summing to 99 s.", "BoltzTraP2, band interpolation and Boltzmann transport, 4 runs (6 atoms): from 9 s (6 bands, 69 irreducible k-points) to 18 s (6 bands, 1,429 irreducible k-points) on 4 vCPUs (Intel Xeon), summing to 55 s.", "BoltzTraP2, band interpolation and Boltzmann transport (6 atoms, 6 bands, 3,923 irreducible k-points): 95 s on 32 vCPUs (AMD EPYC).", "Together these used 83 vCPU-minutes."]}}